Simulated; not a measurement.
{"formula": "Ti2AuSn", "space_group": "P4/mmm", "property": "magnetic moments under pressure", "method": {"name": "r²SCAN, from cells of slightly less and more volume with the shape and atoms relaxed, at 0 K", "program": "dft", "known_error": "In our tests of r²SCAN on three strongly magnetic metals, the net moment's fall with pressure was within 12% of the measured one in two of them, but three times too small in YFe₂, and in 29 crystals whose d ln m/d ln V was 1 or more, another meta-GGA found no magnetic order in half, and typically differed by a factor of two in the rest."}, "notes": ["The values leave out spin–orbit coupling.", "The remaining notes are on the crystal's structure and ground state.", "r²SCAN can give a metal moments that are too large, or that the real one lacks, and can choose the wrong order."], "values": {"log_moment_slope_with_log_volume": 0.75, "hydrostatic_bulk_modulus_GPa": 128}, "structure": {"cell": {"a": 4.116, "c": 4.251}, "sites": [["Ti", "2e", 0, 0.5, 0.5], ["Au", "1a", 0, 0, 0], ["Sn", "1c", 0.5, 0.5, 0]], "relaxed_in": "r²SCAN", "starting_structure": "a calculated one from the Alexandria database"}, "ground_state": {"method": "r²SCAN", "program": "dft", "energy_above_hull_meV_per_atom": 0, "magnetic_order": "antiferromagnetic"}, "notes_on_the_results": {"notes": ["With 2% less and more volume (steps of 0.02 in ln V), and the shape and atoms relaxed, in the same magnetic order, the pressure changes by +2.69 and −2.44 GPa, which is a bulk modulus of 128 GPa. Each 1% of volume changes a by 0.34% and c by 0.33%.", "The integral of the spin density's size, which is 0.68 μB per atom, changes by −1.44% when squeezed and by +1.56% when stretched, so d ln m/d ln V is 0.75."]}, "run_times": {"this_property": ["r²SCAN relaxation in a fixed cell, 5 runs (8 atoms, 576 k-points, spin-polarised, 1 step): 20 to 31 s each on 16 vCPUs (Intel Xeon), summing to 1.9 min."]}}